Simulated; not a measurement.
{"material": "amorphous Zr₈₅Ti₉Al₆ oxide", "family": "amorphous high-κ oxides", "design": {"base": "Zr", "second": "Ti", "second_percent": 9, "third": "Al", "third_percent": 6, "fourth": null, "fourth_percent": 0, "nitrogen": 0}, "nominal_atomic_percent": {"Al": 2.02, "O": 66.33, "Ti": 3.03, "Zr": 28.62}, "method": "The learned potential PET-MAD-S 1.6 cooled 6 melts of about 100 atoms (starting temperature 3600 to 4000 K) at 79 to 88 K/ps, with its pressure corrected to DFT's, to 45% of their starting temperature, and then to 300 K in a few ps. r²SCAN+rVV10 then relaxed each glass's atoms and volume at 0 K. Springs kept the hot anions from pairing. So fast a quench leaves more disorder than a real glass has, and the composition may really crystallise or unmix. VASP then calculated the cells in r²SCAN+rVV10 at one k-point, without spin. A cell counts as relaxed if no force is over 0.15 eV/Å. A learned potential proposes how the ions follow a strain or a field, and directions in which it slides are pinned. That can leave one cell's modulus a fifth too high. The moduli are Voigt's averages, an upper bound. Neighbours are counted within 1.32 times the cation's usual distance to its three nearest anions, and their means are over the cations. The mean bond length averages each kind of bond's median. The formation energy is from the elements' crystals and molecules, whose runs had their own cutoff and k-meshes, with no correction. The electrons' responses are plain r²SCAN's. The spectrum is of independent electrons on a finer mesh, with the empty bands raised by HSE06's shift. Tauc's line is fitted where α is 30,000 to 200,000 per cm, and no gap is given where it ends well below the cells' lowest transitions. The index is at 633 nm, from ε∞ in a finite field, with that spectrum's dispersion.", "check_against_measurements": {"summary": "Against measurements on dense films and bulk glasses of oxides and oxynitrides, this method's mean error, and its root-mean-square error in a change, were: density 1% low and 5% (45 cases); Young's modulus 18% low and 21% (29 cases); index 1% high and 3% (34 cases); dielectric constant κ 3% low and 37% (76 cases); Tauc gap 13% low and 23% (31 cases, and 1 with no value). Over amorphous materials of all sorts, they were 1% high and 2% for 50 bond lengths, and 1% high and 13% for 53 coordination numbers. No formation energy or thermal conductivity was compared.", "properties": {"density": {"bar": "met", "least_change_taken_as_resolved": "12%"}, "Young's modulus": {"bar": "missed, with an error in a change of 21% (23% among films), against a bar of 11% and 64% for predicting no change", "least_change_taken_as_resolved": "26%"}, "refractive index": {"bar": "missed, with an error in a change of 4.1% among films, against a bar of 3.5% and 19% for predicting no change", "least_change_taken_as_resolved": "7%"}, "dielectric constant κ": {"bar": "missed, with an error in a change of 37% (45% among films), against a bar of 15% and 90% for predicting no change", "least_change_taken_as_resolved": "57%"}, "Tauc gap": {"bar": "missed, with an error in a change of 23%, against a bar of 9% and 39% for predicting no change", "least_change_taken_as_resolved": "26%"}, "mean bond length": {"bar": "missed, with an error in a change of 2.7% among films, against a bar of 2% and 22% for predicting no change", "least_change_taken_as_resolved": "4%"}, "mean coordination number": {"bar": "missed, with an error in a change of 13% (15% among films), against a bar of 10% and 69% for predicting no change", "least_change_taken_as_resolved": "17%"}}}, "known_limit": "In the comparison with measurements, five of nine films with much La or Zr had a calculated κ of 1.6 to 1.8 times the measured one, though two of LaLuO₃ had a third too little. So a rise in κ that comes from adding either may not be real.", "density_g_per_cm3": {"mean": 5.323, "standard_error": 0.072, "cells": 6}, "youngs_modulus_gpa": {"mean": 145.579, "standard_error": 1.952, "cells": 6}, "refractive_index": {"mean": 2.218, "standard_error": 0.012, "cells": 4}, "static_dielectric_constant": {"mean": 23.772, "standard_error": 1.024, "cells": 4}, "tauc_gap_ev": {"mean": 4.59, "standard_error": 0.049, "cells": 4}, "mean_coordination": {"mean": 6.465, "standard_error": 0.069, "cells": 6}, "mean_bond_length_angstrom": {"mean": 2.108, "standard_error": 0.006, "cells": 6}, "formation_energy_ev_per_atom": {"mean": -3.608, "standard_error": 0.006, "cells": 6}, "reuss_lower_bound_on_youngs_modulus_gpa": 128.752, "neighbours": {"Al": {"O": {"number": 4.667, "median_distance_angstrom": 1.818}}, "O": {"Al": {"number": 0.141, "median_distance_angstrom": 1.818}, "Ti": {"number": 0.256, "median_distance_angstrom": 1.944}, "Zr": {"number": 2.884, "median_distance_angstrom": 2.136}}, "Ti": {"O": {"number": 5.667, "median_distance_angstrom": 1.944}}, "Zr": {"O": {"number": 6.674, "median_distance_angstrom": 2.136}}}, "spectrum": {"note": "Near and below the gap it includes the defect states that so fast a quench leaves.", "photon_energy_ev": [3.6, 4.1, 4.6, 5.1, 5.6, 6.1, 6.6, 7.1, 7.6], "epsilon_2": [0.0, 0.001, 0.031, 0.339, 1.089, 2.205, 3.777, 5.193, 5.854]}, "notes_on_the_results": {"remarks": ["HSE06's highest filled and lowest empty levels at Γ, which may be a defect's, lie 4.16, 4.54, 4.64, 4.14 eV apart in the cells. It puts the six levels on each side of the gap 1.20 eV further apart, on average, than r²SCAN does.", "Tauc's line is fitted to the cells' mean r²SCAN spectrum of independent electrons, raised by that much, where α is 30,000 to 200,000 cm⁻¹. α first reaches 10,000 cm⁻¹ at 4.85 eV and 100,000 cm⁻¹ at 5.55 eV.", "The cells' own indices are 2.191, 2.215, 2.217, 2.247, and those cells' mean density is 5.408 g/cm³."]}, "run_times": ["melt and quench on the learned potential PET-MAD-S 1.6 (with VASP's single points, to correct its pressure), 6 runs (98 to 101 atoms): 3,605 to 4,535 s each on 4 vCPUs (Intel Xeon).", "r²SCAN+rVV10 relaxation in VASP, 6 runs (98 to 101 atoms): 389 to 1,956 s each on 16 vCPUs (AMD EPYC, Intel Xeon).", "r²SCAN response to a field in VASP, 4 runs (98 to 101 atoms): 1,248 to 2,524 s each on 16 vCPUs (AMD EPYC, Intel Xeon).", "r²SCAN+rVV10 force constants in VASP, 4 runs (98 to 101 atoms): 696 to 947 s each on 16 vCPUs (AMD EPYC).", "r²SCAN+rVV10 elastic constants in VASP, 6 runs (98 to 101 atoms): 764 to 2,052 s each on 16 vCPUs (AMD EPYC, Intel Xeon).", "HSE06 levels in VASP, 4 runs (98 to 101 atoms): 213 to 297 s each on 16 vCPUs (AMD EPYC, Intel Xeon).", "r²SCAN optical spectrum in VASP, 4 runs (98 to 101 atoms): 850 to 1,341 s each on 16 vCPUs (AMD EPYC, Intel Xeon)."]}